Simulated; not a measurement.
{"formula": "CH6MnN10", "space_group": "P2_1/c", "property": "magnetic ground state among collinear orders", "method": {"name": "r²SCAN+rVV10", "program": "dft", "known_error": "On insulators without a U in our tests, it told rightly whether a magnet has a net moment or is an antiferromagnet in 124 of 135, missed measured ordered moments by 0.4 μB on average, and gave an order to 9 of 22 that really have none. Its competing phases and elements may have used any of our builds. Put on one zero, their energies agreed within 0.13 meV per atom in nine of ten, but about one magnetic run in fifty ended in another state."}, "notes": ["The moments are spins alone, and a site's is that within a sphere whose radius is about 0.4 of its atom's shortest bond.", "r²SCAN makes azides too stable beside N₂. So an azide can seem stable though the real one would release energy by giving off N₂.", "Without a U, the gap in r²SCAN+rVV10 of a compound with moments on an open d shell can be several times too narrow."], "caution": "Some of these results are doubtful; see the notes after them.", "values": {"magnetic_order": "antiferromagnetic", "kind_of_order_is_decided_in_this_method": true, "net_moment_μB_per_formula_unit": 0.0, "site_moments_μB": {"Mn": [4.03, -4.03]}, "list_of_orders": [{"order": "the ground state's order (spins opposed in all of the Mn–Mn pairs at 5.94 Å, all at 6.07 Å and none at 6.46 Å)", "energy_meV_per_magnetic_atom": -74}, {"order": "spins opposed in 2/3 of the Mn–Mn pairs at 5.94 Å, all at 6.07 Å and none at 6.46 Å", "energy_meV_per_magnetic_atom": -51}, {"order": "spins opposed in 2/3 of the Mn–Mn pairs at 5.94 Å, all at 6.07 Å and all at 6.46 Å", "energy_meV_per_magnetic_atom": -51}, {"order": "spins opposed in 1/3 of the Mn–Mn pairs at 5.94 Å, all at 6.07 Å and none at 6.46 Å", "energy_meV_per_magnetic_atom": -50}, {"order": "parallel spins", "energy_meV_per_magnetic_atom": 0}]}, "structure": {"cell": {"a": 6.05, "b": 6.921, "c": 18.27, "beta": 101.86}, "sites": [["Mn", "4e", 0.1329, 0.2441, 0.3829], ["C", "4e", 0.3978, 0.2107, 0.666], ["N", "2a", 0, 0, 0], ["N", "2c", 0, 0, 0.5], ["N", "4e", 0.034, 0.5363, 0.2665], ["N", "4e", 0.0722, -0.0098, 0.4452], ["N", "4e", 0.1102, 0.0665, 0.2852], ["N", "4e", 0.1554, 0.0824, 0.9857], ["N", "4e", 0.1752, 0.5003, 0.3196], ["N", "4e", 0.2292, 0.6941, 0.6448], ["N", "4e", 0.3686, 0.7503, 0.6142], ["N", "4e", 0.4951, 0.7331, 0.9], ["N", "4e", 0.491, 0.1937, 0.4167], ["H", "4e", 0.2366, 0.1371, 0.6484], ["H", "4e", 0.3485, 0.6875, 0.3841], ["H", "4e", 0.3714, 0.1465, 0.1873], ["H", "4e", 0.4574, 0.6003, 0.9194], ["H", "4e", 0.3984, 0.195, 0.0572], ["H", "4e", 0.5112, 0.1275, 0.7084]], "relaxed_in": "r²SCAN+rVV10", "starting_structure": "a measured one from the Crystallography Open Database"}, "ground_state": {"method": "r²SCAN+rVV10", "program": "dft", "energy_above_hull_meV_per_atom": 297}, "notes_on_the_results": {"notes": ["By their coarse meshes of k-points, the list's energies can be several meV off.", "Its volume ends 7% smaller than in the measured structure from which it began.", "Spins are opposed in all of the Mn–Mn pairs at 5.92 Å and in all at 6.02 Å. The spins form (100) layers 1.6 to 4.3 Å apart, two up and two down.", "This is the lowest state found from 13 collinear starts. The list's distances and energies, per Mn, are from rougher runs with fewer k-points, on the structure relaxed from parallel spins. With the two compared states relaxed and with the full k-points, this state lies 77 meV per Mn below parallel spins. The list leaves out further states, from −50 up."]}}